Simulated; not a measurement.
{"formula": "Nb2Mn3Fe", "space_group": "P6_3/mmc", "property": "orbital make-up of the electronic states", "method": {"name": "r²SCAN, with Löwdin's projections of the states", "program": "our DFT code", "known_error": "In our tests on 61 crystals, our DFT code and VASP agreed within 0.05 eV on a centre and 1 point on a share nine times in ten, but another choice of orbitals often changes a share by 10 to 60% of itself, and typically moves a centre by 0.1 eV, or by 0.3 for an early metal's d and 0.7 for a metal's p."}, "notes": ["Our DFT code projects the states on free atoms' orbitals, made orthogonal by Löwdin's method, and our own script averages over energy, so counts and shares are approximate.", "A shell's centre is the mean energy of the middle 80% of its filled states, over all its element's atoms, and its marks are the means around their 10% and 90% points. Its count includes its share of the bonds, so a formally empty shell has one too.", "Energies are from the Fermi level, and states are counted down to −12 eV, or −17 for Nb 4d. A shell may have gaps between its marks, so its centre is a mean and needn't be a level. Weight in a distant band can pull a mark far out, and the centre too.", "Densities of states are of both spins, and are converged to about 5%, except beside narrow peaks and in dips. Those at the Fermi level are averaged over about 0.1 eV, so beside a steep edge they take in its tail.", "The rest of the states lies in shells that aren't named, such as most elements' outer s, or in no orbital, as between the atoms. Most metals' empty p shells aren't projected on, so their neighbours' counts and shares take in part of that weight.", "The remaining notes are on the crystal's structure and ground state.", "r²SCAN puts the magnetic metals Cr, Fe and Co too low in energy beside many of their compounds, so one that has been made can seem unstable, most of all where that element is among its competing phases.", "r²SCAN can give a metal moments that are too large, or that the real one lacks, and can choose the wrong order."], "caution": "The crystal's structure or ground state is in some doubt; see the notes after the results.", "structure": {"cell": {"a": 4.912, "c": 7.965}, "sites": [["Nb", "4f", "1/3", "2/3", 0.0657], ["Mn", "6h", 0.8304, 0.6608, 0.25], ["Fe", "2a", 0, 0, 0]], "relaxed_in": "r²SCAN", "starting_structure": "a calculated one from the Open Quantum Materials Database"}, "values": {"filled_shells": {"Nb 4d": {"electrons_per_atom": 4.4, "centre_eV": -2.29, "lower_mark_eV": -4.4, "upper_mark_eV": -0.6}, "Mn 3d": {"electrons_per_atom": 5.8, "centre_eV": -2.35, "lower_mark_eV": -4.1, "upper_mark_eV": -0.8}, "Fe 3d": {"electrons_per_atom": 6.8, "centre_eV": -2.37, "lower_mark_eV": -4.2, "upper_mark_eV": -0.8}}, "states_at_the_fermi_level_per_eV_per_atom": 0.75, "mean_states_per_eV_per_atom_in_ranges_from_the_fermi_level": {"−1.5 to 0 eV": 1.23, "−0.3 to 0 eV": 0.78, "0 to 0.3 eV": 0.91, "0 to 1.5 eV": 1.02}, "shares_at_the_fermi_level_percent": {"Mn 3d": 41, "Nb 4d": 32, "Fe 3d": 16, "the rest": 12}, "states_at_the_fermi_level_per_eV_per_atom_of_its_element": {"Nb 4d": 0.73, "Mn 3d": 0.61, "Fe 3d": 0.71}}, "ground_state": {"method": "r²SCAN", "program": "our DFT code", "energy_above_hull_meV_per_atom": 34, "magnetic_order": "antiferromagnetic"}, "notes_on_the_results": {"notes": ["Within 1.5 eV of the Fermi level the density of states, per eV and atom and averaged over about 0.1 eV, is highest (1.98) at −1.30 eV. Within 1.5 eV of the Fermi level it is lowest (0.67) at −0.45 eV.", "The remaining notes are on the crystal's structure and ground state.", "A non-collinear magnetic order, of which none was calculated, is likely to be lower.", "In its magnetic order, a distortion strains the crystal by up to 1.3% and shifts atoms by up to 0.04 Å, which is averaged out in the structure that is given."]}, "run_times": {"this_property": ["Our DFT code, r²SCAN single point with density of states (24 atoms, 175 k-points, 936-point k-mesh for the density of states, spin-polarised): 3.4 min on 16 vCPUs (AMD EPYC)."]}}